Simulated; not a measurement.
{"formula": "La4Cu3Ge", "space_group": "Pmm2", "property": "orbital make-up of the electronic states", "method": {"name": "r²SCAN, with Löwdin's projections of the states", "program": "our DFT code", "known_error": "In our tests on 61 crystals, our DFT code and VASP agreed within 0.05 eV on a centre and 1 point on a share nine times in ten, but another choice of orbitals often changes a share by 10 to 60% of itself, and typically moves a centre by 0.1 eV, or by 0.3 for an early metal's d and 0.7 for a metal's p."}, "notes": ["Our DFT code projects the states on free atoms' orbitals, made orthogonal by Löwdin's method, and our own script averages over energy, so counts and shares are approximate.", "A shell's centre is the mean energy of the middle 80% of its filled states, over all its element's atoms, and its marks are the means around their 10% and 90% points. Its count includes its share of the bonds, so a formally empty shell has one too.", "Energies are from the Fermi level, and states are counted down to −12 eV, or −17 for La 5d, Ge 4s and Ge 4p. A shell may have gaps between its marks, so its centre is a mean and needn't be a level. Weight in a distant band can pull a mark far out, and the centre too.", "Densities of states are of both spins, and are converged to about 5%, except beside narrow peaks and in dips. Those at the Fermi level are averaged over about 0.1 eV, so beside a steep edge they take in its tail.", "The rest of the states lies in shells that aren't named, such as most elements' outer s, or in no orbital, as between the atoms. Most metals' empty p shells aren't projected on, so their neighbours' counts and shares take in part of that weight.", "The d shell of La is wide enough to take in part of the neighbours' states, so its weight in the filled states and at the Fermi level can be too high.", "The f shell of La is empty in the free atom, so its count is mixed in from other states, and its weight in the filled states and at the Fermi level depends much on the projection."], "caution": "The crystal's structure or ground state is in some doubt; see the notes after the results.", "values": {"filled_shells": {"La 5d": {"electrons_per_atom": 2.3, "centre_eV": -1.63, "lower_mark_eV": -4.4, "upper_mark_eV": -0.2}, "La 4f": {"electrons_per_atom": 0.1, "centre_eV": -1.33, "lower_mark_eV": -3.6, "upper_mark_eV": -0.1}, "Cu 3d": {"electrons_per_atom": 9.7, "centre_eV": -3.2, "lower_mark_eV": -3.7, "upper_mark_eV": -2.6}, "Ge 4s": {"electrons_per_atom": 1.4, "centre_eV": -8.19, "lower_mark_eV": -8.5, "upper_mark_eV": -5.7}, "Ge 4p": {"electrons_per_atom": 3.0, "centre_eV": -1.92, "lower_mark_eV": -3.9, "upper_mark_eV": -0.5}}, "states_at_the_fermi_level_per_eV_per_atom": 0.83, "mean_states_per_eV_per_atom_in_ranges_from_the_fermi_level": {"−1.5 to 0 eV": 0.75, "−0.3 to 0 eV": 0.91, "0 to 0.3 eV": 0.84, "0 to 1.5 eV": 1.04}, "shares_at_the_fermi_level_percent": {"La 5d": 65, "La 4f": 7, "Ge 4p": 6, "Cu 3d": 4, "the rest": 19}, "states_at_the_fermi_level_per_eV_per_atom_of_its_element": {"La 5d": 1.07, "La 4f": 0.11, "Cu 3d": 0.081, "Ge 4s": 0.02, "Ge 4p": 0.39}}, "structure": {"cell": {"a": 4.204, "b": 4.376, "c": 11.174}, "sites": [["La", "1a", 0, 0, 0], ["La", "1b", 0, 0.5, 0.2898], ["La", "1c", 0.5, 0, 0.5061], ["La", "1d", 0.5, 0.5, 0.7866], ["Cu", "1a", 0, 0, 0.7042], ["Cu", "1b", 0, 0.5, 0.5883], ["Cu", "1c", 0.5, 0, 0.207], ["Ge", "1d", 0.5, 0.5, 0.076]], "relaxed_in": "r²SCAN", "starting_structure": "a calculated one from the Alexandria database"}, "ground_state": {"method": "r²SCAN", "program": "our DFT code", "energy_above_hull_meV_per_atom": 58, "magnetic_order": "antiferromagnetic", "kind_of_order_is_decided_in_this_method": false}, "notes_on_the_results": {"notes": ["Within 1.5 eV of the Fermi level the density of states, per eV and atom and averaged over about 0.1 eV, is highest (1.36) at +0.90 eV. Within 1.5 eV of the Fermi level it is lowest (0.53) at the lower end of that range.", "The remaining notes are on the crystal's structure and ground state.", "The magnetic order is undecided, since the lowest states are too close to rank with confidence. DFT often gives a metal weak moments that the real one lacks, so this one's may not be real."]}, "run_times": {"this_property": ["Our DFT code, r²SCAN single point with density of states (16 atoms, 216 k-points, 720-point k-mesh for the density of states, spin-polarised): 7.8 min on 16 vCPUs (AMD EPYC)."]}}